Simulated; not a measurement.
{"formula": "HfZrPd", "space_group": "I4mm", "property": "electric field gradients and quadrupole couplings", "method": {"name": "r²SCAN", "program": "our DFT code", "known_error": "In our tests on 74 crystals, 83 quadrupole couplings of various elements lay typically 10% from the measured ones, and within 25% four times in five, though small ones can be far off."}, "notes": ["The gradients are for atoms at rest. Vzz is the tensor's principal value of largest size. A coupling is the size of eQVzz/h, for the isotope's tabulated quadrupole moment Q (Stone, IAEA, INDC(NDS)-0833, 2021).", "Spin–orbit coupling is left out, which can move the gradients at and beside Hf. In our tests it moved some heavy elements' by next to nothing, and Bi's in Bi₂Se₃ by over half.", "The gradient at Pd is what is left of large parts that cancel. In our repeats of gradients over 0.3 × 10²¹ V/m² that passed our other checks, our DFT code's and VASP's sizes differed by over a quarter at 3 of 36 sites of Pd and 12 of 55 of Pt."], "caution": "Some of these results are doubtful; see the notes after them.", "values": {"sites": {"Hf": {"Vzz_1e21_V_per_m2": 9.15, "asymmetry": 0.0, "Vzz_axis": "along c", "isotope": "177Hf", "quadrupole_coupling_size_MHz": 746, "highest_NQR_line_MHz": 160}, "Zr": {"Vzz_1e21_V_per_m2": 2.59, "asymmetry": 0.0, "isotope": "91Zr", "quadrupole_coupling_size_MHz": 11.0, "highest_NQR_line_MHz": 3.31}, "Pd": {"Vzz_1e21_V_per_m2": -6.56, "asymmetry": 0.0, "isotope": "105Pd", "quadrupole_coupling_size_MHz": 105, "highest_NQR_line_MHz": 31.4}}}, "structure": {"cell": {"a": 3.295, "c": 10.868}, "sites": [["Hf", "2a", 0, 0, 0], ["Zr", "2a", 0, 0, 0.3145], ["Pd", "2a", 0, 0, 0.6502]], "relaxed_in": "r²SCAN", "starting_structure": "a calculated one from the Alexandria database"}, "ground_state": {"method": "r²SCAN", "program": "our DFT code", "energy_above_hull_meV_per_atom": 0, "magnetic_order": "none"}, "notes_on_the_results": {"notes": ["At Zr and Pd, a coarser mesh of k-points may change the gradient by up to a quarter, or by 0.04 × 10²¹ V/m² where it is small."]}, "run_times": {"this_property": ["Our DFT code, r²SCAN single point with electric field gradients (3 atoms, 18,432 k-points): 24 s on 16 vCPUs (AMD EPYC).", "Our DFT code, r²SCAN single point with electric field gradients (3 atoms, 7,776 k-points): 39 s on 4 vCPUs (AMD EPYC).", "Together these used 9.0 vCPU-minutes."]}}